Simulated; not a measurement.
{"formula": "PuF3", "space_group": "P6_3/mmc", "property": "phonon spectrum", "method": {"name": "harmonic phonons by finite displacements in r²SCAN", "program": "Our DFT code for the forces and phonopy 4.13 for the interpolation, with our own scripts for the force constants and sums", "known_error": "In our tests of r²SCAN, 11 of 136 crystals with a measured structure had an imaginary mode, and in 7 crystals whose lowest mode was at 20i to 73i cm⁻¹, VASP's lay within 9 cm⁻¹ of it."}, "notes": ["The force constants are from frozen waves at 8 distinct wavevectors, on a superlattice that is at least 14 Å across.", "The LO–TO splitting is from Born charges and ε∞ found by perturbation theory in our DFT code with PBEsol+U, on the crystal as relaxed in PBEsol+U, with a U of 4 eV on Pu, so the longitudinal modes and the highest frequency are less sure than the rest.", "The zone's boundary is listed only where a wave doubles the cell.", "A negative frequency is an imaginary one.", "Wavevectors q are in the reciprocal axes of the conventional cell.", "The vibrations are calculated without spin–orbit coupling, which can shift them with such heavy atoms.", "We haven't tested the vibrations of any compound of Np, Pu, Am or Cm against measurement.", "The remaining notes are on the crystal's structure and ground state.", "A real form can lie above another if it is made at high pressure or temperature. DFT can also misrank two forms, as r²SCAN puts rutile above anatase, and hcp Co above bcc.", "A partly filled 5f shell has several states in r²SCAN, and a calculation can end in one that is up to 0.1 eV per atom above the lowest, with another gap and another ranking of the magnetic orders.", "r²SCAN puts the filled 5f levels of plutonium too high and the empty ones too low, so the real gap may be much wider than r²SCAN's, as it was by 1.5 to 2 eV in our tests of three dioxides.", "With spin–orbit coupling a gap in r²SCAN is usually too narrow, so it needn't be nearer the real one than the gap without.", "r²SCAN can choose the wrong magnetic order, or give one to a crystal that really has none."], "caution": "Some of these results are doubtful; see the notes after them.", "values": {"has_imaginary_modes": true, "most_imaginary_frequency_cm-1": -80, "most_imaginary_at": "q = (1/4, 1/4, 0)", "highest_frequency_cm-1": 478, "optical_frequencies_at_gamma_cm-1": [61, 61, 128, 137, 137, 148, 166, 166, 205, 246, 254, 254, 263, 263, 274, 385, 385, 389, 389, 422, 475], "frequencies_at_zone_boundary_cm-1": {"M": [-51, 30, 65, 70, 103, 118, 119, 137, 145, 151, 197, 210, 238, 266, 280, 281, 284, 300, 352, 360, 371, 426, 428, 474], "A": [37, 37, 37, 37, 103, 103, 155, 155, 155, 155, 190, 190, 259, 259, 259, 259, 340, 340, 387, 387, 387, 387, 465, 465], "L": [58, 58, 66, 66, 102, 102, 134, 134, 147, 147, 191, 191, 272, 272, 273, 273, 314, 314, 366, 366, 382, 382, 450, 450]}, "dispersion_cm-1": {"(ζ, 0, 0)": {"ζ = 0": [0, 0, 0, 61, 61, 128, 137, 137, 148, 166, 205, 246, 254, 254, 263, 263, 274, 290, 385, 389, 389, 422, 451, 475], "ζ = 1/8*": [18, 23, 53, 62, 81, 105, 132, 134, 147, 163, 215, 236, 244, 256, 266, 273, 274, 293, 380, 380, 388, 422, 449, 477], "ζ = 1/4": [28, 45, 59, 65, 97, 115, 120, 128, 140, 155, 213, 225, 238, 260, 273, 274, 288, 294, 360, 373, 380, 424, 442, 478], "ζ = 3/8*": [-41, 38, 61, 68, 108, 121, 126, 126, 141, 147, 206, 209, 240, 264, 278, 279, 288, 297, 350, 365, 373, 427, 433, 477], "ζ = 1/2": [-51, 30, 65, 70, 103, 118, 119, 137, 145, 151, 197, 210, 238, 266, 280, 281, 284, 300, 352, 360, 371, 426, 428, 474]}, "(ζ, ζ, 0)": {"ζ = 0": [0, 0, 0, 61, 61, 128, 137, 137, 148, 166, 205, 246, 254, 254, 263, 263, 274, 290, 385, 389, 389, 422, 451, 475], "ζ = 1/6*": [37, 61, 64, 69, 77, 105, 112, 120, 165, 170, 209, 216, 221, 253, 273, 285, 287, 303, 358, 366, 377, 427, 438, 477], "ζ = 1/4": [-80, 50, 68, 87, 100, 110, 118, 131, 168, 190, 192, 202, 214, 233, 275, 284, 305, 307, 345, 347, 382, 422, 442, 470], "ζ = 1/3*": [-103, 63, 63, 107, 107, 113, 117, 130, 169, 200, 200, 203, 203, 207, 278, 278, 308, 312, 339, 339, 402, 402, 458, 458], "ζ = 1/2": [-51, 30, 65, 70, 103, 118, 119, 137, 145, 151, 197, 210, 238, 266, 280, 281, 284, 300, 352, 360, 371, 426, 428, 474]}, "(0, 0, ζ)": {"ζ = 0": [0, 0, 0, 61, 61, 128, 137, 137, 166, 166, 171, 205, 254, 254, 263, 263, 274, 385, 385, 389, 389, 422, 429, 475], "ζ = 1/8*": [9, 9, 32, 59, 59, 127, 139, 139, 165, 165, 172, 205, 254, 254, 263, 263, 279, 385, 385, 389, 389, 408, 439, 474], "ζ = 1/4*": [19, 19, 54, 54, 61, 123, 144, 144, 163, 163, 176, 203, 255, 255, 262, 262, 293, 385, 385, 388, 388, 389, 450, 473], "ζ = 3/8*": [28, 28, 46, 46, 85, 116, 149, 149, 160, 160, 182, 197, 257, 257, 260, 260, 315, 366, 386, 386, 388, 388, 459, 470], "ζ = 1/2": [37, 37, 37, 37, 103, 103, 155, 155, 155, 155, 190, 190, 259, 259, 259, 259, 340, 340, 387, 387, 387, 387, 465, 465]}}, "density_of_states": {"bin_width_cm-1": 25, "percent_of_modes": [0, 3, 8, 7, 8, 7, 6, 5, 5, 4, 6, 8, 6, 3, 6, 5, 3, 4, 4, 1], "percent_imaginary": 1.8}, "mean_frequency_cm-1": null, "zero_point_energy_meV_per_atom": null, "vibrational_entropy_J_per_K_mol_atoms": null, "isochoric_heat_capacity_J_per_K_mol_atoms": null}, "structure": {"cell": {"a": 4.103, "c": 7.166}, "sites": [["Pu", "2c", "1/3", "2/3", 0.25], ["F", "2b", 0, 0, 0.25], ["F", "4f", "1/3", "2/3", 0.579]], "relaxed_in": "r²SCAN", "starting_structure": "a calculated one from the Materials Project"}, "ground_state": {"method": "r²SCAN", "program": "our DFT code", "energy_above_hull_meV_per_atom": 15, "magnetic_order": "ferromagnetic", "kind_of_order_is_decided_in_this_method": false}, "notes_on_the_results": {"notes": ["There are imaginary modes at 2 of the 8 wavevectors that were calculated. The lowest calculated mode is 80i cm⁻¹ at q = (1/4, 1/4, 0). It has 99% of its kinetic energy on F. F moves furthest. So the crystal would distort at 0 K, unless zero-point motion prevents it. Heat can make such a structure stable, which harmonic phonons can't show. The interpolation between the waves goes down to 103i cm⁻¹, which may be its own error.", "The optical frequencies at Γ are without the shift of the longitudinal modes, which takes none above the highest.", "The sums over the modes don't count as values, since they need every mode to be real. With every imaginary mode, which is 1.8% of all, taken as a real one of the same size, the sums over the zone give a mean frequency of 230 cm⁻¹, a zero-point energy of 42.7 meV per atom, and at 298 K an entropy of 29.1 and a heat capacity of 22.0 J/(K·mol of atoms).", "The forces are those of its calculated ferromagnetic order at 0 K.", "The dispersion's lines are in the reciprocal axes of the conventional cell, and run from Γ up to the wave that doubles the primitive cell. A point with * is interpolated, which is least sure for the lowest branches, and can make a real mode imaginary. At ζ = 0 the longitudinal modes have their shift for that direction. A mode with * that lies below the lowest calculated one may be the interpolation's own error. Here the interpolation may well make the lowest modes too soft.", "The remaining notes are on the crystal's structure and ground state.", "The crystal lies 15 meV per atom above another structure of this formula, one built by analogy with a form of NdF₃, in space group P-3c1.", "The ground state's moments on plutonium are the spins alone, without the orbital moments that spin–orbit coupling brings. The real moments on plutonium, and their order, may be quite different, or they may vanish.", "The magnetic order is undecided, since the lowest states are too close to rank with confidence."]}, "run_times": {"this_property": ["Our DFT code, r²SCAN single point (8 atoms, 384 k-points, spin-polarised): 32 s on 4 vCPUs (AMD EPYC).", "Our DFT code, r²SCAN single point, 31 runs (spin-polarised): from 65 s (8 atoms, 384 k-points) to 10 min (32 atoms, 96 k-points) on 16 vCPUs (AMD EPYC), summing to 2.4 h.", "Our DFT code, PBEsol+U single point, 5 runs (8 atoms, spin-polarised): from 6 s (75 k-points, light settings) to 21 s (486 k-points) on 4 vCPUs (AMD EPYC), summing to 54 s.", "Our DFT code, PBEsol+U search for the lowest filling of the orbitals, 2 runs (8 atoms, 32 k-points, spin-polarised, light settings): 4 to 10 s each on 4 vCPUs (AMD EPYC).", "Our DFT code, PBEsol+U relaxation (8 atoms, 144 k-points, spin-polarised, 6 steps): 19 s on 4 vCPUs (AMD EPYC).", "Our DFT code, PBEsol+U single point with band energies, 2 runs (8 atoms, 486 k-points, spin-polarised): 17 s (bands at 10 k-points) and 22 s (bands at 65 k-points) on 4 vCPUs (AMD EPYC).", "Our DFT code, PBEsol+U DFPT permittivity and Born charges with their ground state (8 atoms, 144 k-points, spin-polarised): 75 s on 4 vCPUs (AMD EPYC).", "phonopy, phonon spectrum and thermal properties from given force constants (8 atoms): 2 s on 4 vCPUs (AMD EPYC).", "phonopy, phonon density of states from given force constants (8 atoms): 2 s on 4 vCPUs (AMD EPYC).", "phonopy, phonon dispersion from given force constants (8 atoms): 2 s on 4 vCPUs (AMD EPYC).", "Together these used 39 vCPU-hours."]}}